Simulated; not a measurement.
{"formula": "Sr2SnSbS5", "space_group": "Cmc2_1", "property": "phonon spectrum", "method": {"name": "harmonic phonons by finite displacements in r²SCAN+rVV10", "program": "Our DFT code for the forces and phonopy 4.13 for the interpolation, with our own scripts for the force constants and sums", "known_error": "In our tests of r²SCAN, 11 of 136 crystals with a measured structure had an imaginary mode, and in 7 crystals whose lowest mode was at 20i to 73i cm⁻¹, VASP's lay within 9 cm⁻¹ of it."}, "notes": ["The force constants are from frozen waves at 6 distinct wavevectors, on a superlattice that is at least 8 Å across.", "The electrons are smeared by 0.15 eV, which weakens any anomaly that comes from the Fermi surface.", "The zone's boundary is listed only where a wave doubles the cell.", "In a metal an imaginary mode can depend on the functional: in our test on a compound without moments, one of about 70i cm⁻¹ in r²SCAN was a real 75 in PBEsol.", "The k-points can move a metal's low modes far: in our tests a denser mesh raised one by half in one metal, and made a large imaginary one real in another.", "The dispersion's lines are in the reciprocal axes of the conventional cell, and run from Γ up to the wave that doubles the primitive cell. A point with * is interpolated, which is least sure for the lowest branches, and can make a real mode imaginary. On a superlattice under 10 Å across, a low mode with * can be off by half or more, as one was in our test of HfVGe.", "A negative frequency is an imaginary one.", "Wavevectors q are in the reciprocal axes of the conventional cell. After ≡ comes the shortest equivalent one.", "The values leave out spin–orbit coupling."], "caution": "Some of these results are doubtful; see the notes after them.", "structure": {"cell": {"a": 4.349, "b": 17.538, "c": 11.864}, "sites": [["Sr", "4a", 0, 0.1127, 0], ["Sr", "4a", 0, 0.1275, 0.3783], ["Sn", "4a", 0, 0.4432, 0.2324], ["Sb", "4a", 0, 0.2199, 0.6599], ["S", "4a", 0, 0.0387, 0.6375], ["S", "4a", 0, 0.2832, 0.0212], ["S", "4a", 0, 0.3149, 0.327], ["S", "4a", 0, 0.3588, 0.6852], ["S", "4a", 0, 0.4946, 0.9155]], "relaxed_in": "r²SCAN+rVV10", "starting_structure": "a calculated one from the Alexandria database"}, "values": {"has_imaginary_modes": true, "most_imaginary_frequency_cm-1": -125, "most_imaginary_at": "q = (1/2, 1/2, 0)", "highest_frequency_cm-1": 345, "optical_frequencies_at_gamma_cm-1": [-87, -61, 43, 56, 58, 65, 65, 71, 72, 75, 75, 78, 81, 84, 88, 89, 95, 95, 97, 102, 112, 120, 125, 128, 130, 136, 149, 151, 152, 157, 159, 162, 166, 167, 176, 195, 199, 205, 223, 231, 235, 244, 249, 271, 277, 309, 309, 313, 314, 334, 339], "frequencies_at_zone_boundary_cm-1": {"q = (1/2, 1/2, 0)": [-125, -94, -78, -64, 47, 52, 55, 68, 70, 72, 74, 76, 79, 81, 83, 87, 91, 93, 95, 102, 102, 110, 112, 115, 116, 130, 137, 138, 141, 143, 145, 147, 166, 168, 171, 176, 177, 180, 187, 193, 195, 198, 208, 211, 213, 216, 262, 262, 280, 285, 310, 310, 333, 343], "q = (1/2, 1/2, 1/2)": [-105, -105, -76, -76, 53, 53, 60, 60, 71, 71, 74, 74, 82, 82, 85, 85, 93, 93, 97, 97, 104, 104, 112, 112, 125, 125, 134, 134, 141, 141, 147, 147, 168, 168, 171, 171, 182, 182, 190, 190, 196, 196, 210, 210, 214, 214, 262, 262, 282, 282, 310, 310, 339, 339], "q = (1, 0, 0) ≡ (0, 1, 0)": [-87, -59, 35, 41, 43, 43, 44, 56, 60, 62, 66, 75, 76, 78, 79, 80, 82, 90, 90, 93, 98, 101, 103, 104, 118, 121, 127, 132, 135, 147, 158, 159, 160, 162, 164, 166, 166, 167, 199, 206, 211, 225, 228, 236, 245, 252, 272, 279, 309, 309, 317, 320, 334, 339], "q = (0, 0, 1/2)": [-74, -74, 29, 29, 39, 39, 50, 50, 63, 63, 73, 73, 75, 75, 79, 79, 80, 80, 85, 85, 96, 96, 109, 109, 126, 126, 133, 133, 142, 142, 151, 151, 158, 158, 167, 167, 172, 172, 197, 197, 212, 212, 234, 234, 248, 248, 274, 274, 309, 309, 313, 313, 337, 337], "q = (1, 0, 1/2) ≡ (0, 1, 1/2)": [-73, -73, 38, 38, 51, 51, 52, 52, 57, 57, 70, 70, 77, 77, 81, 81, 84, 84, 91, 91, 94, 94, 104, 104, 120, 120, 133, 133, 141, 141, 159, 159, 160, 160, 165, 165, 167, 167, 204, 204, 216, 216, 231, 231, 251, 251, 276, 276, 309, 309, 319, 319, 337, 337]}, "dispersion_cm-1": {"(ζ, 0, 0)": {"ζ = 0": [-87, -61, 0, 0, 0, 43, 56, 58, 65, 65, 71, 72, 75, 75, 78, 81, 84, 88, 89, 95, 95, 97, 102, 112, 120, 125, 128, 130, 136, 149, 151, 152, 157, 159, 162, 166, 167, 176, 195, 199, 205, 223, 231, 235, 244, 249, 271, 277, 309, 309, 313, 314, 334, 339], "ζ = 1/2*": [-125, -95, -77, -65, 46, 50, 55, 68, 70, 73, 74, 75, 81, 83, 83, 88, 90, 92, 96, 102, 102, 110, 111, 116, 118, 128, 135, 138, 142, 142, 146, 147, 166, 169, 171, 176, 177, 181, 187, 191, 196, 198, 210, 210, 212, 217, 262, 262, 280, 285, 310, 310, 333, 343], "ζ = 1": [-87, -59, 35, 41, 43, 43, 44, 56, 60, 62, 66, 75, 76, 78, 79, 80, 82, 90, 90, 93, 98, 101, 103, 104, 118, 121, 127, 132, 135, 147, 158, 159, 160, 162, 164, 166, 166, 167, 199, 206, 211, 225, 228, 236, 245, 252, 272, 279, 309, 309, 317, 320, 334, 339]}, "(0, ζ, 0)": {"ζ = 0": [-87, -61, 0, 0, 0, 43, 56, 58, 65, 65, 71, 72, 75, 75, 78, 81, 84, 88, 89, 95, 95, 97, 102, 112, 120, 125, 128, 130, 136, 149, 151, 152, 157, 159, 162, 166, 167, 176, 195, 199, 205, 223, 231, 235, 244, 249, 271, 277, 309, 309, 313, 314, 334, 339], "ζ = 1/2*": [-87, -60, 20, 22, 36, 46, 48, 58, 60, 66, 68, 73, 75, 77, 79, 81, 86, 87, 91, 93, 94, 99, 102, 109, 119, 124, 127, 131, 137, 148, 153, 157, 158, 161, 163, 165, 167, 171, 197, 202, 207, 224, 230, 235, 245, 251, 272, 278, 309, 309, 315, 317, 334, 339], "ζ = 1": [-87, -59, 35, 41, 43, 43, 44, 56, 60, 62, 66, 75, 76, 78, 79, 80, 82, 90, 90, 93, 98, 101, 103, 104, 118, 121, 127, 132, 135, 147, 158, 159, 160, 162, 164, 166, 166, 167, 199, 206, 211, 225, 228, 236, 245, 252, 272, 279, 309, 309, 317, 320, 334, 339]}, "(0, 0, ζ)": {"ζ = 0": [-87, -61, 0, 0, 0, 43, 56, 58, 65, 65, 71, 72, 75, 75, 78, 81, 84, 88, 89, 95, 95, 97, 102, 112, 120, 125, 128, 130, 136, 149, 151, 152, 157, 159, 162, 166, 167, 176, 195, 199, 205, 223, 231, 235, 244, 249, 271, 277, 309, 309, 313, 314, 334, 339], "ζ = 1/4*": [-83, -64, 16, 20, 26, 41, 56, 58, 60, 68, 68, 74, 76, 77, 78, 78, 83, 84, 86, 91, 94, 96, 106, 112, 122, 126, 130, 135, 135, 147, 151, 152, 157, 159, 165, 166, 167, 176, 195, 199, 207, 219, 233, 235, 246, 249, 272, 276, 309, 309, 313, 314, 335, 338], "ζ = 1/2": [-74, -74, 29, 29, 39, 39, 50, 50, 63, 63, 73, 73, 75, 75, 79, 79, 80, 80, 85, 85, 96, 96, 109, 109, 126, 126, 133, 133, 142, 142, 151, 151, 158, 158, 167, 167, 172, 172, 197, 197, 212, 212, 234, 234, 248, 248, 274, 274, 309, 309, 313, 313, 337, 337]}}, "density_of_states": {"bin_width_cm-1": 20, "percent_of_modes": [0, 2, 6, 10, 13, 8, 7, 6, 10, 5, 6, 3, 3, 3, 3, 4, 2, 1], "percent_imaginary": 5.5}, "mean_frequency_cm-1": null, "zero_point_energy_meV_per_atom": null, "vibrational_entropy_J_per_K_mol_atoms": null, "isochoric_heat_capacity_J_per_K_mol_atoms": null}, "ground_state": {"method": "r²SCAN+rVV10", "program": "our DFT code", "energy_above_hull_meV_per_atom": 92, "magnetic_order": "none"}, "notes_on_the_results": {"notes": ["The imaginary modes weren't calculated again with more k-points, although too few can make one where the bands are steep.", "There are imaginary modes at 6 of the 6 wavevectors that were calculated. The lowest calculated mode is 125i cm⁻¹ at q = (1/2, 1/2, 0). It has 91% of its kinetic energy on S, and moves the atoms mostly along a. S moves furthest. So the crystal, as calculated, would distort at 0 K, unless zero-point motion prevents it. Heat can make such a structure stable, which harmonic phonons can't show.", "The sums over the modes don't count as values, since they need every mode to be real. With every imaginary mode, which is 5.5% of all, taken as a real one of the same size, the sums over the zone give a mean frequency of 149 cm⁻¹, a zero-point energy of 27.7 meV per atom, and at 298 K an entropy of 38.3 and a heat capacity of 23.6 J/(K·mol of atoms). The lowest gap in the spectrum runs from 320 to 333 cm⁻¹."]}, "run_times": {"this_property": ["Our DFT code, r²SCAN+rVV10 single point, 145 runs: from 22 s (18 atoms, 128 k-points) to 2.5 min (36 atoms, 64 k-points) on 16 vCPUs, summing to 3.5 h.", "phonopy, phonon spectrum and thermal properties from given force constants (18 atoms): 2 s on 4 vCPUs (Intel Xeon).", "phonopy, phonon density of states from given force constants (18 atoms): 1 s on 4 vCPUs (Intel Xeon).", "phonopy, phonon dispersion from given force constants (18 atoms): 2 s on 4 vCPUs (Intel Xeon).", "Together these used 56 vCPU-hours."]}}